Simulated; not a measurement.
{"formula": "Rb2ZnH4", "space_group": "Pnma", "property": "point defect", "of": {"defect": "interstitial Li"}, "method": {"name": "r²SCAN supercell at one k-point, searched from several starting structures in PBEsol, corrected for its size, and set against HSE06's band edges", "program": "VASP 6.6.1, with our DFT code for the band edges and the permittivity, and pydefect 0.10.1 for the correction"}, "notes": ["Charges from +1 to −1 were calculated, in a supercell of 56 atoms whose images lie 10.1 Å apart. There, at one mean-value k-point, away from Γ, VASP relaxed seven defect structures with PBEsol, and then, with r²SCAN, the best at each charge that the defect held. A relaxation stops, often at its first step in the second functional, once it is predicted to gain under 4 meV more in the first or 8 meV in the second, and that gain is counted. One that runs out of steps may have up to 50 meV left. The size correction (after Kumagai and Oba) uses a static permittivity of 6.5 to 7.2 by axis.", "Only its likeliest places were calculated, so a lower one may have been missed. Only the nearest neighbours are listed, so longer bonds may be left out. HSE06 often makes so wide a gap too narrow, by a few tenths of an eV or, in the widest, by over 2 eV, so levels may lie further from one edge or both than is given, and one just inside the true gap may be missed. The edges' error also passes into the formation energies of charged states, and of those with a shallow or localised carrier.", "The remaining notes are on the crystal's structure and ground state.", "The gap in r²SCAN is typically 20 to 30% too narrow, by our tests."], "caution": "Some of these results are doubtful; see the notes after them.", "values": {"host_band_gap_eV": 5.19, "stable_charges": [1, 0], "transition_levels": [{"charges": "+1/0", "above_valence_band_eV": 4.17, "below_conduction_band_eV": 1.02}], "formation_energy_with_fermi_level_at_valence_band_top_eV": {"+1": -2.13, "0": 2.04, "-1": 7.43}, "formation_energy_with_fermi_level_in_mid_gap_eV": 0.47, "growth_for_these_energies": {"chemical_potentials_from_elements_at_0_K_eV": {"Li": -0.42}, "in_equilibrium_with": ["elemental Rb", "solid LiZn₂ from Alexandria", "solid RbZn₁₃ from the Materials Project"]}, "unpaired_electrons": {"+1": 0, "0": 1}, "capture_of_a_carrier": {"charge_before": 0, "captures": "hole", "zero_phonon_line_eV": 4.17, "relaxation_energy_eV": 0.67, "mean_phonon_energy_meV": null, "huang_rhys_factor": null, "classical_barrier_to_nonradiative_capture_eV": null, "emission_peak_if_radiative_eV": 3.5, "emission_width_at_300_K_eV": 0.55}}, "structure": {"cell": {"a": 8.142, "b": 5.997, "c": 10.55}, "sites": [["Rb", "4c", 0.0172, 0.25, 0.185], ["Rb", "4c", 0.3407, 0.25, 0.9045], ["Zn", "4c", 0.2578, 0.25, 0.5825], ["H", "4c", 0.1949, 0.25, 0.4337], ["H", "4c", 0.459, 0.25, 0.5937], ["H", "8d", 0.1835, 0.0261, 0.652]], "relaxed_in": "r²SCAN", "starting_structure": "a calculated one from the Materials Project"}, "ground_state": {"method": "r²SCAN", "program": "our DFT code", "energy_above_hull_meV_per_atom": 0, "magnetic_order": "none"}, "notes_on_the_results": {"notes": ["Aligned by the mean electrostatic potential, HSE06's valence-band top lies 0.47 eV below r²SCAN's, and its conduction-band bottom 0.14 eV above r²SCAN's, whose gap is 4.58 eV with the supercell's settings. Unless it is said below, a deep level stays put while those edges move, so its depth changes by that edge's shift.", "No negative state was found to be stable in the gap (though the crossing (0/−1) lies only 0.20 eV inside the conduction band).", "At a charge of +1, it has 4 H at 1.91 to 1.98 Å. At a charge of 0, with one unpaired electron and 56% of the atoms' spin on one Rb and one Li, it has 3 H at 1.78 to 1.89 Å, and one Rb atom has moved 0.8 Å away from it.", "At a charge of −1 it or the atoms near it can rearrange, but the best such structure that was found misses being stable by 0.20 eV where it comes nearest: it has 3 H at 1.90 to 2.00 Å and 1 Zn at 2.17 Å, and one Zn atom has moved 1.0 Å away from it.", "By these energies the crystal can't form from H₂ at 1000 K and 1 bar (−0.71 eV for H), so the growth that needs the least of that gas is taken, whether or not it is the best. From its element at 0 K, whatever else that would form, it costs 0.42 eV less.", "At a charge of 0 the defect can capture a hole from the valence-band top, which frees 4.17 eV. The atoms then rearrange, by 19.6 amu^½ Å in mass-weighted distance, and give 0.67 eV to phonons, so the emission peaks at 3.50 eV. Of that relaxation, 0.34 eV is the correction for the cell's size, mostly for the ions' polarisation beyond it. The motion and its forces are only those within the cell. An atom moves by 1.5 Å or more, so that distance is too long if a like site lies nearer. By the forces that set off that motion, the phonons' mean energy is 71 meV, and so the Huang–Rhys factor is 9.5. That makes the band 0.51 eV wide at half its height in the cold, and 0.55 eV at 300 K. The two states' parabolas cross 4.5 eV up, which is the classical barrier to capture without light. Any error in HSE06's gap passes into these energies. One pair of parabolas doesn't describe so long a move, so the phonons' energy, the Huang–Rhys factor and the barrier can't be trusted. The hole is taken from its band's edge, though by this method it first traps itself in this crystal, by 0.81 eV, which would lower the zero-phonon line by as much. In our tests in GaN, this method's emission peaks were 0.15 to 0.9 eV too low.", "With the Fermi level less than 2.13 eV above the valence-band top its energy is below zero, so it would form until it had pushed the Fermi level back."], "on_the_method": {"known_error": "This sort of defect wasn't checked systematically, but donors' levels deeper than 0.1 eV were 0.4 eV from measured ones on average, and anion vacancies' 0.6 eV; formation energies were 0.5 eV off for Schottky and Frenkel pairs, nearly all in halides, and a like calculation of neutral oxygen vacancies was 0.8 eV off."}}, "run_times": {"this_property": ["Our DFT code, r²SCAN single point (28 atoms, 24 k-points): 13 s on 4 vCPUs (AMD EPYC).", "Our DFT code, HSE06 single point with band energies (28 atoms, 18 k-points, bands at 4 k-points): 2.6 min on 16 vCPUs (AMD EPYC).", "Our DFT code, r²SCAN single point with band energies (28 atoms, 54 k-points, bands at 4 k-points): 7 s on 16 vCPUs (AMD EPYC).", "Our DFT code, r²SCAN DFPT Γ-point phonons, permittivity and Born charges with their ground state (28 atoms, 24 k-points, further k-points of its own for the field's response): 58 s on 16 vCPUs (AMD EPYC).", "pydefect, finite-size charge corrections, 9 runs: 2 s each on 4 vCPUs (Intel Xeon), summing to 18 s.", "Its runs, timed or not, include those on the perfect crystal, and any on an element, but not those behind its hull of competing phases."]}}